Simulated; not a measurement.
{"material": "amorphous AlN", "defect": "F in place of N", "method": "These results are calculated by density functional theory, in the hybrid HSE06 unless a key names another functional. The film is modelled by 6 periodic cells, with no surface, which were chosen from 12 for a low energy and a wide gap. First the learned potential PET-MAD-S 1.6 quenched them from the melt at about 100 K/ps, with springs to keep hot anions from pairing. r²SCAN then aged each by keeping whichever of over 100 local disturbances lowered it, and r²SCAN+rVV10 relaxed it to zero stress. Plain r²SCAN then relaxed its atoms once more. Each site is a random N atom of a cell. The film only relaxes about the defect, and isn't melted or annealed with it, so an impurity that was there during growth may be bonded otherwise. Our plane-wave PAW DFT code relaxed each charge at fixed volume and spin, first in r²SCAN (500 eV) from distorted starts and from the neighbouring charges' structures, and then in HSE06 (450 eV) from the best of those, at the k-point (¼, ¼, ¼), with Γ too for the band edges. Spin–orbit coupling and zero-point motion are left out. Charged cells have Kumagai and Oba's correction, and vertical levels that of Gake et al., both in our own code, with the film's dielectric constants from perturbation theory in r²SCAN, at Γ in one to three of its cells.", "known_error": "In our tests, mostly on vacancies, H and main-group guests in oxides and nitrides, a site's thermodynamic level in HSE06 moved by 0.05 eV in VASP at the same structures (root mean square), by 0.2 in a cell four times as large, and by 0.2 with 60% more starts, which moved a mean of six sites by 0.1. Most hardly moved, and a few by 1 eV or more. Those starts moved HSE06's vertical levels by 0.4 eV, and formation energies in both HSE06 and r²SCAN by 0.2, apart from two sites in Si₃N₄. Where we compared them, HSE06's gaps of such cells lay from about 1.5 eV under measured ones (SiO₂ and AlN) to about 1 over (Nb₂O₅), so whether a level near an edge is in a real film's gap isn't settled.", "check_against_measurements": "We found no measured level of an identified defect in an amorphous nitride. In HSE06, eleven vertical levels in amorphous oxides were 0.9 eV from measured absorption, photoemission and detrapping energies (root mean square), which misses our bar of 0.6, though an absorption also has the attraction that these leave out. The error in a change was 1.2 eV, against 2.1 for predicting none. HSE06's thermodynamic levels in two silicate glasses failed against redox potentials in melts: under 80% of pairs were in order, and changes were worse than predicting none. A melt compensates each charge and these cells don't, and the errors follow the defect's charge, by about 1 eV for each unit.", "definitions": "A level is the Fermi level at which two relaxed charges are equal in energy, whatever barrier lies between them. A vertical level keeps the atoms of its first charge, and has no attraction between electron and hole. Each method's edges are its own highest filled and lowest empty levels of the same cell with nothing added. They can be tail states, and they and the film's own traps can lie on the miscoordinated atoms that a fast quench leaves. U is the level at which a charge gains an electron less that at which it loses one. It is given only at sites where every carrier is on or beside the defect, so its mean needn't be the difference of the mean levels. A carrier counts as spread if under about half of it lies in a sphere of 15 atoms' volume. So small a cell can't hold a shallow, hydrogen-like state. A state with no unpaired electron is spin-restricted. Each method has its own state of each charge, which is the lowest that it found, except that one with a spread carrier has to be 0.7 eV lower to count, and one with a carrier trapped elsewhere 0.5 eV. Charges that weren't tried can be lower, as the film itself can trap further carriers. A bond is any contact within 0.45 Å of the covalent radii's sum that no third atom bridges at over 80°. Formation energies have the Fermi level at the method's own valence edge, and exchange atoms with F₂ molecules and N₂ molecules. They leave out what the glass itself gained, where undoing the defect shows a gain. An atom's spin or share is that in its Voronoi cell.", "charges_tried": ["+2", "+1", "0", "−1"], "site": "2 of 6", "place_angstrom": [7.48, 9.09, 1.38], "bonds_of_the_N_that_was_there_in_r2scan": "Al at 1.85, Al at 1.88, Al at 1.92, Al at 1.96 Å", "the_host_cells_atoms_by_number_of_bonds_in_r2scan": {"Al": {"4": 53, "5": 1}, "N": {"3": 3, "4": 47, "5": 4}}, "structure_before_relaxing_made_from_the_r2scan_host": {"lattice_angstrom": [[10.742, 0.172, 0.075], [0.171, 10.471, 0.019], [0.075, 0.019, 10.5]], "positions_angstrom": {"Al1": [9.69, 9.72, 7.01], "Al2": [7.96, 9.55, 8.85], "Al3": [1.44, 8.72, 1.85], "Al4": [10.16, 3.33, 4.6], "Al5": [1.28, 1.57, 2.38], "Al6": [2.78, 4.2, 3.59], "Al7": [6.83, 9.28, 5.99], "Al8": [10.4, 0.65, 5.07], "Al9": [3.72, 4.51, 6.25], "Al10": [6.94, 7.58, 0.32], "Al11": [4.84, 2.05, 5.24], "Al12": [8.0, 5.12, 9.97], "Al13": [9.15, 7.67, 5.15], "Al14": [3.3, 7.26, 6.69], "Al15": [6.4, 3.87, 7.47], "Al16": [8.23, 5.8, 2.76], "Al17": [6.17, 9.57, 2.76], "Al18": [10.28, 2.61, 10.4], "Al19": [5.05, 0.64, 0.09], "Al20": [1.23, 2.84, 7.43], "Al21": [0.98, 8.17, 5.29], "Al22": [10.29, 7.04, 7.98], "Al23": [7.89, 0.33, 0.85], "Al24": [9.66, 4.16, 7.92], "Al25": [7.35, 6.65, 7.87], "Al26": [6.03, 6.6, 5.17], "Al27": [0.75, 3.98, 2.06], "Al28": [9.0, 8.18, 1.91], "Al29": [2.38, 1.64, 5.2], "Al30": [8.74, 3.0, 1.98], "Al31": [2.7, 0.1, 10.37], "Al32": [10.61, 9.78, 9.91], "Al33": [7.98, 2.14, 9.49], "Al34": [5.94, 2.25, 2.35], "Al35": [1.61, 10.34, 7.5], "Al36": [5.25, 5.43, 2.08], "Al37": [3.67, 3.27, 0.72], "Al38": [10.5, 6.81, 0.25], "Al39": [5.08, 8.67, 8.66], "Al40": [6.81, 4.18, 4.36], "Al41": [0.39, 6.34, 3.15], "Al42": [6.09, 0.75, 7.74], "Al43": [3.8, 10.45, 2.84], "Al44": [4.26, 8.19, 0.99], "Al45": [1.86, 4.78, 9.13], "Al46": [0.87, 5.23, 5.67], "Al47": [8.82, 1.64, 6.78], "Al48": [7.56, 1.15, 4.05], "Al49": [3.49, 7.35, 3.75], "Al50": [4.03, 9.53, 5.79], "Al51": [2.53, 5.95, 1.22], "Al52": [3.65, 2.29, 8.17], "Al53": [4.74, 5.85, 9.6], "Al54": [2.29, 7.85, 9.4], "N55": [0.79, 4.61, 3.87], "N56": [3.53, 5.72, 2.81], "N57": [0.39, 3.41, 9.02], "N58": [9.34, 7.14, 3.39], "N59": [7.48, 7.48, 6.11], "N60": [5.32, 9.75, 7.14], "N61": [4.55, 7.74, 5.32], "N62": [1.57, 7.81, 3.53], "N63": [0.93, 6.51, 9.1], "N64": [2.83, 3.93, 7.79], "N65": [2.39, 3.09, 2.1], "N66": [3.68, 1.76, 9.99], "N67": [10.7, 3.88, 6.39], "N68": [8.13, 2.98, 7.82], "N69": [7.93, 10.48, 7.16], "N70": [1.64, 9.71, 9.27], "N71": [3.88, 7.24, 8.48], "N72": [10.51, 8.65, 0.97], "N73": [5.34, 3.69, 1.46], "N74": [2.52, 7.71, 0.72], "N75": [2.37, 1.4, 7.1], "N76": [3.26, 4.91, 10.36], "N77": [5.11, 0.66, 1.93], "N78": [10.51, 0.79, 7.04], "N79": [9.68, 8.77, 8.57], "N80": [5.3, 2.29, 7.2], "N81": [2.29, 8.91, 6.43], "N82": [6.5, 5.85, 3.45], "N83": [7.02, 9.94, 4.32], "N84": [5.84, 4.86, 5.97], "N85": [10.11, 9.33, 5.25], "N86": [6.37, 5.2, 8.84], "N87": [0.86, 1.57, 4.19], "N88": [4.47, 8.69, 2.73], "N89": [8.46, 3.47, 0.13], "N90": [6.22, 2.47, 4.19], "N91": [2.58, 5.88, 5.79], "N92": [8.96, 5.8, 8.41], "N93": [6.87, 8.1, 9.02], "N94": [9.37, 0.86, 10.11], "N95": [3.4, 3.2, 4.99], "N96": [10.62, 6.93, 6.13], "N97": [10.56, 2.64, 1.69], "N98": [3.75, 0.51, 4.64], "N99": [8.46, 6.46, 0.81], "N100": [8.97, 1.82, 4.99], "N101": [5.36, 6.72, 0.66], "N102": [0.66, 5.66, 1.41], "N103": [6.74, 0.72, 9.64], "N104": [7.73, 1.5, 2.19], "N105": [2.2, 10.48, 1.74], "N106": [8.65, 4.13, 3.47], "N107": [4.48, 9.54, 10.19], "F108": [7.48, 9.09, 1.38]}}, "gap_in_hse06_ev": 3.49, "gap_in_r2scan_ev": 2.74, "levels": [{"charges": "+2/+1", "above_valence_edge_in_hse06_ev": 2.47, "below_conduction_edge_in_hse06_ev": 1.02, "above_valence_edge_in_r2scan_ev": 1.82, "notes_on_hse06": ["Here a carrier lies mainly on the film's atoms beyond the defect's first neighbours at charge +1, in a trap that the film has anyway or that the defect made."]}, {"charges": "+1/0", "above_valence_edge_in_hse06_ev": 2.04, "below_conduction_edge_in_hse06_ev": 1.45, "above_valence_edge_in_r2scan_ev": 1.48, "notes_on_hse06": ["Here a carrier lies mainly on the film's atoms beyond the defect's first neighbours at charge +1 and 0, in a trap that the film has anyway or that the defect made."]}, {"charges": "0/−1", "above_valence_edge_in_hse06_ev": 3.14, "below_conduction_edge_in_hse06_ev": 0.35, "above_valence_edge_in_r2scan_ev": 2.51, "notes_on_hse06": ["Here a carrier lies mainly on the film's atoms beyond the defect's first neighbours at charge 0 and −1, in a trap that the film has anyway or that the defect made."]}, {"charges": "+2/0", "above_valence_edge_in_hse06_ev": 2.25, "below_conduction_edge_in_hse06_ev": 1.24, "above_valence_edge_in_r2scan_ev": 1.65, "notes_on_hse06": ["Here a carrier lies mainly on the film's atoms beyond the defect's first neighbours at charge 0, in a trap that the film has anyway or that the defect made."]}], "states_in_hse06": [{"charge": "+2", "unpaired_electrons": 0, "lowest_of_the_charges_tried_at_fermi_levels": "below 2.25 eV", "formation_energy_in_hse06_ev": -5.72, "formation_energy_in_r2scan_ev": -4.44, "correction_included_in_hse06_ev": 0.61, "bonds_of_the_added_F": "Al at 1.81, Al at 1.83 Å", "other_minima": [{"uncorrected_energy_over_this_in_hse06_ev": 0.1, "unpaired_electrons": 0}], "unpaired_electrons_tried_in_either_method": [0], "starts": {"HSE06": 2, "r²SCAN": 9}, "largest_force_ev_per_angstrom": 0.036, "relaxed_positions_of_atoms_that_moved_over_0.15_angstrom": {"Al3": [1.4, 8.96, 2.12], "Al8": [10.39, 0.46, 4.4], "Al10": [6.9, 7.41, 0.33], "Al12": [7.78, 4.97, 10.0], "Al13": [9.15, 7.26, 5.4], "Al23": [9.38, 0.79, 1.51], "Al28": [9.09, 8.99, 3.55], "Al30": [8.65, 3.17, 2.0], "Al32": [10.64, 10.3, 9.16], "Al33": [8.01, 1.98, 9.59], "Al38": [10.11, 6.19, 0.04], "Al51": [2.39, 6.01, 1.22], "Al54": [2.17, 7.89, 9.49], "N58": [9.29, 7.15, 3.56], "N72": [10.33, 10.0, 2.6], "N74": [2.31, 7.83, 0.84], "N78": [10.49, 0.66, 7.41], "N83": [7.37, 9.73, 4.13], "N92": [9.0, 5.8, 8.6], "N94": [9.58, 1.0, 10.18], "N96": [10.69, 6.87, 6.28], "N99": [8.3, 6.25, 0.79], "N100": [9.11, 1.7, 4.96], "N102": [0.47, 5.63, 1.4], "N103": [6.73, 0.65, 9.44], "N105": [2.32, 10.57, 1.75], "F108": [7.2, 8.79, 1.46]}}, {"charge": "+1", "unpaired_electrons": 1, "carriers": "some trapped elsewhere in the film", "formation_energy_in_hse06_ev": -3.25, "formation_energy_in_r2scan_ev": -2.63, "correction_included_in_hse06_ev": 0.18, "bonds_of_the_added_F": "Al at 1.82, Al at 1.82 Å", "atoms_with_most_spin": [{"atom": "Al38", "spin": 0.44, "from_the_added_atom_angstrom": 3.9, "bonds": "N at 1.83, N at 2.02, N at 2.03 Å"}, {"atom": "Al3", "spin": 0.1, "from_the_added_atom_angstrom": 5.0, "bonds": "N at 1.92, N at 1.93, N at 1.95, N at 2.06 Å"}], "unpaired_electrons_tried_in_either_method": [1], "starts": {"HSE06": 4, "r²SCAN": 24}, "largest_force_ev_per_angstrom": 0.014, "relaxed_positions_of_atoms_that_moved_over_0.15_angstrom": {"Al3": [1.33, 8.93, 2.06], "Al8": [10.39, 0.47, 4.4], "Al10": [6.91, 7.41, 0.31], "Al13": [9.15, 7.25, 5.41], "Al18": [10.29, 2.77, 10.38], "Al23": [9.37, 0.8, 1.51], "Al28": [9.1, 8.99, 3.55], "Al30": [8.64, 3.19, 1.98], "Al32": [10.64, 10.26, 9.2], "Al33": [8.01, 1.99, 9.59], "Al38": [10.27, 6.78, 0.36], "Al47": [8.97, 1.61, 6.79], "N58": [9.31, 7.15, 3.57], "N69": [7.93, 10.44, 7.01], "N72": [10.32, 10.07, 2.65], "N74": [2.36, 7.81, 0.84], "N78": [10.49, 0.64, 7.43], "N83": [7.38, 9.74, 4.11], "N94": [9.58, 1.01, 10.18], "N96": [10.7, 6.87, 6.29], "N99": [8.34, 6.3, 0.79], "N100": [9.11, 1.71, 4.97], "N103": [6.74, 0.65, 9.44], "F108": [7.17, 8.81, 1.44]}}, {"charge": "0", "unpaired_electrons": 0, "carriers": "some trapped elsewhere in the film", "lowest_of_the_charges_tried_at_fermi_levels": "above 2.25 eV and below 3.14 eV", "formation_energy_in_hse06_ev": -1.21, "formation_energy_in_r2scan_ev": -1.15, "bonds_of_the_added_F": "Al at 1.83, Al at 1.83 Å", "shortest_new_or_shortened_unbridged_contacts_between_the_films_cations": ["Al23–Al28 at 2.60 Å"], "trapped_pairs": [{"what": "a pair of electrons", "mainly_on": [{"atom": "N72", "share": 0.21, "from_the_added_atom_angstrom": 3.4, "bonds": "Al at 1.85, Al at 1.90, Al at 1.91 Å"}, {"atom": "Al28", "share": 0.2, "from_the_added_atom_angstrom": 2.9, "bonds": "N at 1.93, N at 1.93, N at 2.02, Al at 2.60 Å"}, {"atom": "Al23", "share": 0.18, "from_the_added_atom_angstrom": 3.0, "bonds": "N at 1.89, N at 1.94, Al at 2.60 Å"}]}], "other_minima": [{"uncorrected_energy_over_this_in_hse06_ev": 0.54, "unpaired_electrons": 0}, {"uncorrected_energy_over_this_in_hse06_ev": 1.03, "unpaired_electrons": 2}], "unpaired_electrons_tried_in_either_method": [0, 2], "starts": {"HSE06": 3, "r²SCAN": 42}, "largest_force_ev_per_angstrom": 0.029, "relaxed_positions_of_atoms_that_moved_over_0.15_angstrom": {"Al10": [6.94, 7.41, 0.31], "Al13": [9.14, 7.34, 5.37], "Al16": [8.21, 5.95, 2.7], "Al23": [9.16, 0.34, 1.53], "Al28": [9.11, 9.14, 3.53], "Al33": [8.01, 1.96, 9.63], "Al38": [10.3, 6.97, 0.43], "N58": [9.29, 7.22, 3.54], "N72": [10.47, 8.8, 0.92], "N83": [7.3, 9.78, 4.17], "N94": [9.56, 0.89, 10.19], "N103": [6.71, 0.65, 9.47], "F108": [7.09, 8.83, 1.44]}}, {"charge": "−1", "unpaired_electrons": 1, "carriers": "some trapped elsewhere in the film", "lowest_of_the_charges_tried_at_fermi_levels": "above 3.14 eV", "formation_energy_in_hse06_ev": 1.92, "formation_energy_in_r2scan_ev": 1.36, "correction_included_in_hse06_ev": 0.21, "bonds_of_the_added_F": "Al at 1.83, Al at 1.83 Å", "shortest_new_or_shortened_unbridged_contacts_between_the_films_cations": ["Al23–Al28 at 2.66 Å"], "atoms_with_most_spin": [{"atom": "Al13", "spin": 0.39, "from_the_added_atom_angstrom": 4.9, "bonds": "N at 1.89, N at 1.89, N at 1.90 Å"}, {"atom": "Al40", "spin": 0.14, "from_the_added_atom_angstrom": 5.5, "bonds": "N at 1.88, N at 1.93, N at 2.01, N at 2.11 Å"}], "trapped_pairs": [{"what": "a pair of electrons", "mainly_on": [{"atom": "Al23", "share": 0.22, "from_the_added_atom_angstrom": 2.9, "bonds": "N at 1.93, N at 1.99, N at 2.28, Al at 2.66 Å"}, {"atom": "Al28", "share": 0.21, "from_the_added_atom_angstrom": 3.0, "bonds": "N at 1.86, N at 1.92, N at 2.01, Al at 2.66 Å"}, {"atom": "N72", "share": 0.17, "from_the_added_atom_angstrom": 3.4, "bonds": "Al at 1.86, Al at 1.90, Al at 1.92, Al at 2.28 Å"}]}], "other_minima": [{"uncorrected_energy_over_this_in_hse06_ev": 0.35, "unpaired_electrons": 1}], "unpaired_electrons_tried_in_either_method": [1], "starts": {"HSE06": 2, "r²SCAN": 32}, "largest_force_ev_per_angstrom": 0.044, "relaxed_positions_of_atoms_that_moved_over_0.15_angstrom": {"Al10": [6.94, 7.4, 0.31], "Al13": [8.95, 6.67, 5.4], "Al16": [8.23, 5.92, 2.67], "Al23": [9.15, 0.18, 1.54], "Al28": [9.1, 9.06, 3.68], "Al33": [8.02, 1.94, 9.62], "Al38": [10.31, 6.97, 0.41], "Al40": [6.97, 4.2, 4.37], "N58": [9.28, 7.16, 3.6], "N59": [7.38, 7.39, 6.19], "N72": [10.48, 8.81, 0.89], "N83": [7.29, 9.78, 4.21], "N85": [10.17, 9.43, 5.16], "N94": [9.55, 0.85, 10.19], "N103": [6.72, 0.64, 9.45], "N106": [8.69, 4.19, 3.34], "F108": [7.08, 8.83, 1.44]}}]}